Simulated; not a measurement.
{"formula": "CsKPdBr4", "space_group": "Pmmm", "property": "refractive index and optical absorption", "method": {"name": "r²SCAN+rVV10 by independent particles, moved to HSE06's gap, without excitons, local fields, phonons or spin–orbit coupling", "program": "dft", "known_error": "In our tests on 54 crystals with direct gaps over 1.2 eV, it missed the refractive index measured below the gap by 3% on average, while Abbe numbers were about a quarter too high, and absorption near the edge was often only half the measured."}, "notes": ["The onsets share the error of HSE06's gap. In our tests on nine compounds of Pd, Pt or Ir without moments, none an oxide, fluoride or chloride, HSE06 missed the measured gap by 0.3 eV on average, either way.", "Coordinates of k are in the reciprocal axes of the conventional cell.", "The remaining notes are on the crystal's structure and ground state.", "In our tests on compounds of Rh, Ir, Pd, Pt or Au with oxygen or a halogen, the gap in r²SCAN+rVV10 was typically 30 to 50% narrower than HSE06's, which may itself be too wide."], "caution": "Some of these results are doubtful; see the notes after them.", "structure": {"cell": {"a": 4.421, "b": 7.337, "c": 7.926}, "sites": [["Cs", "1a", 0, 0, 0], ["K", "1g", 0, 0.5, 0.5], ["Pd", "1d", 0.5, 0, 0.5], ["Br", "4v", 0.5, 0.2399, 0.2835]], "relaxed_in": "r²SCAN+rVV10", "starting_structure": "a calculated one from the Open Quantum Materials Database"}, "values": {"refractive_index_at_long_wavelengths": 1.8, "electronic_permittivity": 3.23, "refractive_index_at_589_nm": 1.86, "refractive_index_at_589_nm_by_polarisation": {"along a": 1.66, "along b": 1.97, "along c": 1.93}, "birefringence_at_long_wavelengths": 0.25, "birefringence_at_589_nm": 0.313, "abbe_number": null, "onset_of_direct_absorption_at_1_per_μm_eV": 3.56, "onset_above_band_gap_eV": 0.94, "onset_of_direct_absorption_at_10_per_μm_eV": 3.84, "direct_absorption_at_589_nm_per_μm": 0, "efficiency_of_an_ideal_solar_cell_0.5_μm_thick_by_direct_absorption_percent": 1.4}, "ground_state": {"method": "r²SCAN+rVV10", "program": "dft", "energy_above_hull_meV_per_atom": 26, "magnetic_order": "none"}, "notes_on_the_results": {"notes": ["Every transition is moved up by 1.15 eV, which makes the least direct gap 2.63 eV, as in HSE06. That is also its band gap.", "The transition across r²SCAN+rVV10's least direct gap, at the zone-boundary point k = (0, 0.5, 0.5), is forbidden or nearly so: its Kane energy 2|p|²/m is under 0.01 eV. The first transition at that point whose mean Kane energy is 1 eV or more lies 2.21 eV higher.", "Direct absorption that is under 1 per μm, but can still matter in a thick piece, begins at the least direct gap of 2.63 eV.", "Some polarisation reaches 1 per μm at 3.34 eV, and at 5.79 eV all of them do, a spread of 2.45 eV. By axis, it is first reached at 5.79 eV along a, 3.58 eV along b and 3.34 eV along c.", "Up to 10 eV, the mean ε₂, smoothed by 0.1 eV, has peaks of 2.4 at 4.3 eV, 2.9 at 5.6 eV and 1.2 at 6.6 eV.", "The mean index rises by 0.0527 from 656 to 486 nm, for an Abbe number of 16.3, which doesn't count, since the crystal absorbs at or near those wavelengths.", "Sunlight (AM1.5G) offers 4.8 mA/cm² above the band gap of 2.63 eV, of which a film 500 nm thick on a mirror, with no reflection at its front, absorbs 0.7. With only the radiative loss of a perfect absorber with that gap, a film's efficiency would be 1.4%.", "Spin–orbit coupling, which is left out, narrows the band gap by 0.09 eV, and may move the onsets by as much."]}, "run_times": {"this_property": ["HSE06 single point with band energies (7 atoms, 72 k-points, bands at 6 k-points): 19 s on 16 vCPUs (Intel Xeon).", "r²SCAN+rVV10 single point with independent-particle optics (7 atoms, 60 k-points, 30-point k-mesh for the optics, 81 bands, k·p interpolation between the k-points): 64 s on 4 vCPUs (Intel Xeon).", "r²SCAN+rVV10 single point with independent-particle optics (7 atoms, 60 k-points, 1 k-point for the optics, 18 empty bands): 22 s on 4 vCPUs (Intel Xeon).", "Together these used 11 vCPU-minutes."]}}